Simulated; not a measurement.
{"formula": "Rb4OBr2", "space_group": "I4/mmm", "property": "lattice thermal conductivity", "of": {"temperature_K": 300}, "method": {"name": "the phonons' Boltzmann equation with three-phonon, four-phonon and isotope scattering, and wave-like tunnelling between branches, on forces from r²SCAN+rVV10", "program": "The DFT code, phono3py 4.13 and FourPhonon 1.3, with our own scripts for the force constants", "known_error": "In our tests near 300 K, some in PBEsol, crystals that were too anharmonic for this method or had imaginary modes came out at 0.3 to 4 times the measured value."}, "notes": ["An element's sites are numbered in the order in which the structure lists them.", "Wavevectors q are in the reciprocal axes of the conventional cell."], "caution": "Some of these results are doubtful; see the notes after them.", "values": {"conductivity_W_per_m_K": null}, "structure": {"cell": {"a": 5.376, "c": 17.127}, "sites": [["Rb", "4c", 0, 0.5, 0], ["Rb", "4e", 0, 0, 0.1555], ["O", "2a", 0, 0, 0], ["Br", "4e", 0, 0, 0.3584]], "relaxed_in": "r²SCAN+rVV10", "starting_structure": "a measured one from the Crystallography Open Database"}, "ground_state": {"method": "r²SCAN+rVV10", "program": "dft", "energy_above_hull_meV_per_atom": 17, "magnetic_order": "none"}, "notes_on_the_results": {"notes": ["The conductivity isn't settled, since in displacements as large as thermal motion's at 300 K the cubic forces are 33.1% of the harmonic ones, and we trust force constants of the lattice at rest only up to 30%. The fitted force constants give no imaginary phonon.", "Its phonons' widths are on average 53.8% of their frequencies, counting none as over 100%, where we trust this perturbation theory only up to 8%. The solution itself came to 0.25 W/(m K), as a mean over directions. That and the figures below may be far off, and count as no values. In our tests, crystals that were too anharmonic mostly came out at 0.4 to 0.9 times their measured conductivities, but CuI at 4 times. The force constants were fitted to the forces in 98 randomly displaced supercells, with Born charges found by perturbation theory with r²SCAN.", "By direction, the solution came to 0.28 W/(m K) in the plane of a and b, and 0.20 along c.", "The heat capacity is 1.14 MJ/(m³ K). In displacements as large as classical thermal motion's, the cubic forces are 33% of the harmonic ones. The strongest bonds set that figure, which says little of a loosely held atom. Over all the modes, most of which carry little heat, the phonons' widths are on average 53.8% of their frequencies. Four-phonon collisions make 41% of the scattering of those that carry the heat.", "Half of the heat is carried by phonons below 120 cm⁻¹, and nine tenths below 294, in a spectrum that reaches 326 and whose widest gap runs from 154 to 238. Half is carried by free paths of over 1.0 nm, in modes that hold 5.6% of the heat capacity. Half is carried by phonons that are faster than 1.8 km/s, and half by those that live longer than 0.65 ps. These medians follow whichever modes still carry the heat, so more scattering can raise them.", "By frequency, in steps of 50 cm⁻¹ from zero, the shares of the heat are 20, 17, 35, 1, 4, 17 and 7%. By branch, counted from the lowest at each wavevector, the first 6 carry 8, 7, 3, 0, 1 and 1%, and the other 15 together 81%.", "These are the 8 modes with the largest shares of the heat on this mesh of 1,690 wavevectors, each with its number of equivalent wavevectors, its frequency, speed and lifetime, and their joint share: branch 1 at q = (0, 0, 1/5), ×2, 4 cm⁻¹, 0.91 km/s, 100 ps, 1.8%; branch 2 at q = (0, 0, 1/5), ×2, 4 cm⁻¹, 0.91 km/s, 100 ps, 1.8%; branch 1 at q = (1/13, 0, 0), ×4, 5 cm⁻¹, 1.1 km/s, 24 ps, 1.5%; branch 3 at q = (1/13, 0, 1/5), ×8, 17 cm⁻¹, 2.6 km/s, 1.2 ps, 0.8%; branch 18 at q = (4/13, 1/13, 2/5), ×16, 130 cm⁻¹, 1.9 km/s, 1.6 ps, 0.7%; branch 18 at q = (4/13, 1/13, 3/5), ×16, 130 cm⁻¹, 1.9 km/s, 1.5 ps, 0.7%; branch 18 at q = (4/13, 1/13, 1/5), ×16, 130 cm⁻¹, 1.8 km/s, 1.6 ps, 0.7%; branch 2 at q = (1/13, 1/13, 1/5), ×8, 14 cm⁻¹, 1.8 km/s, 2.2 ps, 0.6%. The modes nearest Γ also stand for the longer waves that the mesh misses, so their shares, and those of the lowest frequencies, depend on the mesh. The four-phonon rates are sampled at random, so the lifetime and share of a mode that is scattered mostly that way can be far off.", "It would be 54% higher without four-phonon scattering, the same with one isotope of each element, and 4% lower by relaxation times, which treat every collision as resisting the flow. Tunnelling between modes gives 45% of it, or 0.11 W/(m K), which is left out of the shares of the heat above. In grains of 100 nm, whose walls scatter every phonon, it is 0.25 W/(m K), or 100% as much. That includes 0.11 W/(m K) of tunnelling, which was calculated again with the walls' scattering added to the modes' widths. Of the heat in those grains, tunnelling aside, half is carried below 121 cm⁻¹ and nine tenths below 294, and the lowest three branches carry 15%. With tunnelling, the conductivity within such a grain is 0.27 W/(m K) along a, 0.27 along b and 0.19 along c. Tunnelling isn't calculated again for the mean values without four-phonon scattering and with one isotope of each element, but is held at 0.11 W/(m K).", "By the fitted force constants, the lowest optical mode at Γ is 30 cm⁻¹, moving the atoms mostly perpendicular to c, with 83% of its kinetic energy on Rb (54% on Rb2 and 30% on Rb1) and 17% on Br; and the lowest mode of the waves that double the cell, at q = (1/2, 1/2, 0), is 1 cm⁻¹, with 88% of its kinetic energy on Rb (54% on Rb2 and 35% on Rb1) and 12% on Br. Under 40 cm⁻¹ the fit can be off by tens of cm⁻¹, and can hide a weak instability. A mode can be low because its atoms are heavy, so these shares needn't show which atom is held most loosely.", "At 300 K its phonons are strongly damped. Heat then also shifts their frequencies, which is left out, and can change the value by a third or more.", "In its harmonic spectrum, by frozen waves, a mode at Γ or on the zone's boundary is too soft, beside the calculation's noise, to be sure of its frequency or that it's real.", "The remaining notes are on the crystal's structure and ground state.", "At its size, the gap in r²SCAN+rVV10 is typically 20 to 40% too narrow, by our tests, and can be under half the real one."]}, "run_times": {"this_property": ["Drawing of randomly displaced supercells: 1 s on 4 vCPUs (Intel Xeon).", "r²SCAN+rVV10 single point, 94 runs: from 5 s (35 atoms, 6 k-points) to 18 s (35 atoms, 12 k-points) on 16 vCPUs (AMD EPYC), summing to 16 min.", "r²SCAN+rVV10 single point, 8 runs (6 k-points): from 12 s (21 atoms) to 24 s (28 atoms) on 4 vCPUs (AMD EPYC), summing to 2.4 min.", "r²SCAN DFPT permittivity and Born charges with their ground state (7 atoms, 100 k-points, further k-points of its own for the field's response): 47 s on 4 vCPUs (Intel Xeon 6975P-C).", "phono3py and FourPhonon, phonon Boltzmann transport with three-phonon scattering and randomly sampled four-phonon processes, after a fit of force constants to given forces (7 atoms, 1,690 three-phonon q-points): 4.5 min on 16 vCPUs (AMD EPYC).", "Together these used 5.6 vCPU-hours."]}}